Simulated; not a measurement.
{"formula": "Hf0.857Mo0.143S2", "space_group": "P-3m1", "property": "random alloy", "of": {"alloy": "Hf1-xMoxS2", "x": 0.143}, "method": {"name": "r²SCAN+rVV10 on a special quasirandom cell of 63 atoms, at 0 K and without the entropy of mixing; the gap is HSE06's without spin–orbit coupling, from that cell's highest filled level to its lowest empty one", "program": "The DFT code, and icet 4.0 for the arrangement", "known_error": "In our one test on a magnet of a 4d or 5d metal HSE06's gap was about 2 eV wider than the measured one, and in 44 magnetic insulators of 3d metals it missed by 0.7 eV on average."}, "notes": ["The gap is that of one small arrangement, whose outermost levels may lie on a few atoms, so it can differ in a larger cell.", "In our tests two codes' mixing energies differed by up to 1.3 meV per atom, which here would be 0.03 eV in the interaction parameter.", "Without a U, r²SCAN's gap in a compound with moments on an open d shell can be several times too narrow, or missing.", "HSE06 can hold up the moments of an open d shell, and open a false gap in a compound that is really a metal, or make a real gap far too wide.", "The cell holds only 3 Mo atoms, so it is a rough stand-in for a random alloy.", "The distances are means over each shared site's 6 nearest atoms.", "The formation energy is relative to hcp Hf, bcc Mo and orthorhombic S₈."], "caution": "Some of these results are doubtful; see the notes after them.", "structure": {"cell": {"a": 3.588, "c": 5.877}, "sites": [[{"Hf": 0.857, "Mo": 0.143}, "1a", 0, 0, 0], ["S", "2d", "1/3", "2/3", 0.2464]], "relaxed_in": "r²SCAN+rVV10", "starting_structure": "one between the relaxed HfS2 and MoS2, both begun in the structure of HfS2, which is a calculated one from the Materials Project"}, "values": {"band_gap_eV": 0.69, "mixing_energy_meV_per_atom": 25.4, "interaction_parameter_eV_per_shared_site": 0.622, "formation_energy_eV_per_atom": -1.622, "net_spin_moment_μB_per_atom": 0.06, "mean_sizes_of_spin_moments_in_atomic_spheres_μB": {"Mo": 0.82}, "density_g_per_cm3": 5.85, "volume_Å3_per_atom": 21.84, "volume_above_vegards_law_percent": 0.7, "mean_nearest_neighbour_distances_Å": {"Hf–S": 2.54, "Mo–S": 2.48}}, "ground_state": {"method": "r²SCAN+rVV10", "program": "dft", "energy_above_hull_meV_per_atom": 67}, "notes_on_the_results": {"notes": ["Those differ slightly, which adds to the error of any difference between the runs, and can by itself fail a check.", "By a learned potential, MoS2 would distort in this structure and gain 77 meV per atom. Its energy and volume leave that out, while the alloy's cell was free to distort, so the mixing energy may be too low, and the departure from Vegard's law may be the distortion's.", "Among measured and predicted phases the hull is of HfS2 (P-3m1) and MoS2 (P6_3/mmc), and lies 42 meV per atom below the end members in this structure, from which the mixing energy is taken.", "Neither end member was found to have moments, and the cell was started with parallel spins on Mo. Another cell, which was started without spin, gave a mixing energy of 34.2 meV per atom, at x = 0.143. No other start was tried, so a lower state may exist.", "Two Mo atoms in the cell lie only 2.88 Å apart, against 3.49 for the nearest two of Hf, so its values may be those of bonded pairs.", "The structure is the supercell's average, in HfS2's symmetry, and the atoms lie up to 0.36 Å from its sites. A learned potential took the relaxation's first steps, and DFT finished it."]}, "run_times": {"this_property": ["r²SCAN+rVV10 single point, 2 runs (3 atoms): 5 s (144 k-points) and 11 s (196 k-points, spin-polarised) on 4 vCPUs.", "r²SCAN+rVV10 relaxation, 2 runs (3 atoms): 4 s (196 k-points, 6 steps) and 17 s (700 k-points, 5 steps) on 4 vCPUs.", "r²SCAN+rVV10 single point with band energies, 3 runs (3 atoms, 196 k-points): from 5 s (bands at 70 k-points) to 6 s (bands at 119 k-points) on 4 vCPUs (AMD EPYC), summing to 16 s.", "r²SCAN+rVV10+SOC single point with band energies (3 atoms, 144 k-points, bands at 11 k-points): 6 s on 4 vCPUs (AMD EPYC).", "The learned potential PET-MAD, first guess at the structure, which DFT may not use (3 atoms): 14 s on 4 vCPUs (Intel Xeon).", "r²SCAN+rVV10 single point, 8 runs: from 5 s (3 atoms, 726 k-points, light settings) to 9 s (3 atoms, 196 k-points, spin-polarised) on 4 vCPUs (AMD EPYC), summing to 54 s.", "r²SCAN+rVV10 single point, 6 runs: from 6 s (6 atoms, 432 k-points, spin-polarised, light settings) to 10 min (63 atoms, 90 k-points, spin-polarised) on 16 vCPUs (AMD EPYC), summing to 15 min.", "r²SCAN+rVV10 relaxation, 3 runs (3 atoms): from 8 s (288 k-points, 5 steps) to 12 s (972 k-points, 8 steps) on 4 vCPUs (AMD EPYC), summing to 28 s.", "r²SCAN+rVV10 relaxation, 3 runs: from 13 s (3 atoms, 4,356 k-points, 7 steps) to 6.4 min (63 atoms, 36 k-points, spin-polarised, 4 steps) on 16 vCPUs (AMD EPYC), summing to 11 min.", "r²SCAN+rVV10 single point with band energies (3 atoms, 1,029 k-points, bands at 452 k-points): 11 s on 4 vCPUs (AMD EPYC).", "r²SCAN+rVV10 single point with band energies, 3 runs (63 atoms, 90 k-points, spin-polarised): from 10 min (bands at 15 k-points) to 19 min (bands at 97 k-points) on 16 vCPUs (AMD EPYC), summing to 47 min.", "The learned potential PET-OMat, relaxations of the shaken end members, with the choice of their supercell (63 atoms): 56 s on 4 vCPUs (AMD EPYC).", "icet and the learned potential PET-OMat, search for a special quasirandom structure, and its relaxation to start DFT from (63 atoms): 58 s on 4 vCPUs (AMD EPYC).", "r²SCAN+rVV10 relaxation, unconverged, 2 runs (63 atoms, 36 k-points, 6 steps): 11 min (spin-polarised) and 12 min on 16 vCPUs (AMD EPYC).", "HSE06 single point with band energies, 3 runs (63 atoms, 4 k-points, spin-polarised): from 6.0 min (bands at 3 k-points) to 11 min (bands at 7 k-points) on 32 vCPUs (AMD EPYC), summing to 23 min.", "PBEsol+U single point, 6 runs (63 atoms, 4 k-points, spin-polarised): 31 s to 1.8 min each on 16 vCPUs (AMD EPYC), summing to 5.5 min.", "PBEsol+U search for the lowest filling of the orbitals (63 atoms, 4 k-points, spin-polarised, light settings): 20 min on 16 vCPUs (AMD EPYC).", "PBEsol+U single point (63 atoms, 4 k-points, spin-polarised): 18 min on 16 vCPUs (AMD EPYC).", "Together these used 49 vCPU-hours.", "Of these, the runs added for a random alloy's supercell (methods run: r²SCAN+rVV10, a learned potential, HSE06, PBEsol+U) used 49 vCPU-hours.", "A calculation may also rest on runs that weren't added for it.", "Its runs, timed or not, include those on its pure end members."]}}